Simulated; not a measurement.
{"series": "Permittivity and gap: perovskite CaMO₃, as a (001) film at +2% biaxial strain", "what_changes": "M", "about": "These values are gathered from the members' own records, and the series may have further members that aren't given here. A pair of members is compared in the methods that have both. The methods disagree on it if two put it in opposite orders, each by more than any stated margin, and it's otherwise too close to tell if one is within that margin. Signs are counted likewise. A percentage is null where the mean size is within the margin. Agreement between methods doesn't show that they're right.", "quantities": [{"quantity": "1000 over the static permittivity normal to the film", "methods_and_checks": [{"for": ["Hf", "Zr"], "about": "DFT in VASP at 0 K, in small ordered cells, from structures that the learned potential PET-MAD proposed. Each functional has its own relaxations. A ferroelectric cell's permittivity is that of one frozen domain. So a dopant or strain that makes it more polar can lower it here, and yet raise it at room temperature, by bringing the Curie point nearer. No such permittivity has a check against measurements. Of the checks against measurements that bear on such cells, r²SCAN+rVV10 passed 2 and missed 1, as the members' records say."}, {"for": ["Ti"], "about": "DFT in VASP at 0 K, in small ordered cells, from structures that the learned potential PET-MAD proposed. Each functional has its own relaxations. A ferroelectric cell's permittivity is that of one frozen domain. So a dopant or strain that makes it more polar can lower it here, and yet raise it at room temperature, by bringing the Curie point nearer. No such permittivity has a check against measurements. Of the checks against measurements that bear on such cells, r²SCAN+rVV10 passed 2 and missed 3, as the members' records say. Undoped CaTiO₃'s permittivity in r²SCAN+rVV10 is about 290 to 590 along its axes, against a measured 170 at room temperature (quoted by Železný and others)."}], "members": [{"member": "Hf", "r²SCAN+rVV10": 45.8, "PBEsol": 42.1, "LDA": 45.2}, {"member": "Ti", "note": "By formal charges, its ions' shifts give a polarisation in µC/cm² of 19.1 in r²SCAN+rVV10, 20.4 in PBEsol and 15.6 in the LDA. Its own record lists a doubt.", "r²SCAN+rVV10": 12.7, "PBEsol": 12.1, "LDA": 13.7}, {"member": "Zr", "r²SCAN+rVV10": 37.7, "PBEsol": 35.2, "LDA": 39.1}], "agreement": {"margin": 0.5, "all methods": {"on_each_member's_sign": {"agree": 3, "disagree": 0}, "on_each_pair's_order": {"agree": 3, "disagree": 0}}, "PBEsol against r²SCAN+rVV10": {"on_each_member's_sign": {"agree": 3, "disagree": 0}, "on_each_pair's_order": {"agree": 3, "disagree": 0}, "mean_difference": -2.27, "mean_absolute_difference_as_percent_of_the_mean_size": 7.1, "mean_absolute_difference_in_changes_between_members_as_percent_of_their_mean_size": 9.4}, "LDA against r²SCAN+rVV10": {"on_each_member's_sign": {"agree": 3, "disagree": 0}, "on_each_pair's_order": {"agree": 3, "disagree": 0}, "mean_difference": 0.6, "mean_absolute_difference_as_percent_of_the_mean_size": 3.1, "mean_absolute_difference_in_changes_between_members_as_percent_of_their_mean_size": 6.0}}}, {"quantity": "1000 over the mean static permittivity", "methods_and_checks": [{"for": ["Hf", "Zr"], "about": "DFT in VASP at 0 K, in small ordered cells, from structures that the learned potential PET-MAD proposed. Each functional has its own relaxations. A ferroelectric cell's permittivity is that of one frozen domain. So a dopant or strain that makes it more polar can lower it here, and yet raise it at room temperature, by bringing the Curie point nearer. No such permittivity has a check against measurements. Of the checks against measurements that bear on such cells, r²SCAN+rVV10 passed 2 and missed 1, as the members' records say."}, {"for": ["Ti"], "about": "DFT in VASP at 0 K, in small ordered cells, from structures that the learned potential PET-MAD proposed. Each functional has its own relaxations. A ferroelectric cell's permittivity is that of one frozen domain. So a dopant or strain that makes it more polar can lower it here, and yet raise it at room temperature, by bringing the Curie point nearer. No such permittivity has a check against measurements. Of the checks against measurements that bear on such cells, r²SCAN+rVV10 passed 2 and missed 3, as the members' records say. Undoped CaTiO₃'s permittivity in r²SCAN+rVV10 is about 290 to 590 along its axes, against a measured 170 at room temperature (quoted by Železný and others)."}], "members": [{"member": "Hf", "r²SCAN+rVV10": 27.4, "PBEsol": 23.0, "LDA": 24.8}, {"member": "Ti", "note": "By formal charges, its ions' shifts give a polarisation in µC/cm² of 19.1 in r²SCAN+rVV10, 20.4 in PBEsol and 15.6 in the LDA. Its own record lists a doubt.", "r²SCAN+rVV10": 13.9, "PBEsol": 14.6, "LDA": 11.8}, {"member": "Zr", "r²SCAN+rVV10": 17.8, "PBEsol": 14.5, "LDA": 17.1}], "agreement": {"margin": 0.4, "all methods": {"on_each_member's_sign": {"agree": 3, "disagree": 0}, "on_each_pair's_order": {"agree": 2, "disagree": 0, "too_close_to_tell": 1}}, "PBEsol against r²SCAN+rVV10": {"on_each_member's_sign": {"agree": 3, "disagree": 0}, "on_each_pair's_order": {"agree": 2, "disagree": 0, "too_close_to_tell": 1}, "mean_difference": -2.33, "mean_absolute_difference_as_percent_of_the_mean_size": 14.2, "mean_absolute_difference_in_changes_between_members_as_percent_of_their_mean_size": 37.8}, "LDA against r²SCAN+rVV10": {"on_each_member's_sign": {"agree": 3, "disagree": 0}, "on_each_pair's_order": {"agree": 3, "disagree": 0}, "mean_difference": -1.8, "mean_absolute_difference_as_percent_of_the_mean_size": 9.1, "mean_absolute_difference_in_changes_between_members_as_percent_of_their_mean_size": 14.1}}}, {"quantity": "the permittivity between fields of ±1 MV/cm normal to the film", "methods_and_checks": [{"for": ["Hf", "Zr"], "about": "DFT in VASP at 0 K, in small ordered cells, from structures that the learned potential PET-MAD proposed. Each functional has its own relaxations. For such cells it has no check against measurements."}, {"for": ["Ti"], "about": "DFT in VASP at 0 K, in small ordered cells, from structures that the learned potential PET-MAD proposed. Each functional has its own relaxations. Of the checks against measurements that bear on such cells, r²SCAN+rVV10 passed none and missed 1, as the members' records say."}], "members": [{"member": "Hf", "r²SCAN+rVV10": 21.8, "PBEsol": 23.7, "LDA": 22.1}, {"member": "Ti", "note": "Its own record lists a doubt.", "r²SCAN+rVV10": 76.7, "PBEsol": 79.5, "LDA": 71.4}, {"member": "Zr", "r²SCAN+rVV10": 26.6, "PBEsol": 28.4, "LDA": 25.5}], "agreement": {"margin": 2.1, "all methods": {"on_each_member's_sign": {"agree": 3, "disagree": 0}, "on_each_pair's_order": {"agree": 3, "disagree": 0}}, "PBEsol against r²SCAN+rVV10": {"on_each_member's_sign": {"agree": 3, "disagree": 0}, "on_each_pair's_order": {"agree": 3, "disagree": 0}, "mean_difference": 2.17, "mean_absolute_difference_as_percent_of_the_mean_size": 5.2, "mean_absolute_difference_in_changes_between_members_as_percent_of_their_mean_size": 1.8}, "LDA against r²SCAN+rVV10": {"on_each_member's_sign": {"agree": 3, "disagree": 0}, "on_each_pair's_order": {"agree": 3, "disagree": 0}, "mean_difference": -2.03, "mean_absolute_difference_as_percent_of_the_mean_size": 5.4, "mean_absolute_difference_in_changes_between_members_as_percent_of_their_mean_size": 10.2}}}, {"quantity": "the gap, in eV", "methods_and_checks": ["DFT in VASP at 0 K, in small ordered cells, from structures that the learned potential PET-MAD proposed. Each functional has its own relaxations, but for the hybrids and any G₀W₀, which are on the r²SCAN+rVV10 structures. Of the checks against measurements that bear on such cells, HSE06 passed 1 and missed none, as the members' records say."], "members": [{"member": "Hf", "r²SCAN+rVV10": 4.96, "PBEsol": 4.37, "LDA": 4.35, "HSE06": 6.1, "dielectric-dependent hybrid": 6.62}, {"member": "Ti", "note": "Its own record lists a doubt.", "r²SCAN+rVV10": 3.07, "PBEsol": 2.72, "LDA": 2.59, "HSE06": 4.23, "dielectric-dependent hybrid": 4.23}, {"member": "Zr", "r²SCAN+rVV10": 4.53, "PBEsol": 3.97, "LDA": 4.01, "HSE06": 5.63, "dielectric-dependent hybrid": 6.03}], "agreement": {"margin": 0.02, "all methods": {"on_each_member's_sign": {"agree": 3, "disagree": 0}, "on_each_pair's_order": {"agree": 3, "disagree": 0}}, "PBEsol against r²SCAN+rVV10": {"on_each_member's_sign": {"agree": 3, "disagree": 0}, "on_each_pair's_order": {"agree": 3, "disagree": 0}, "mean_difference": -0.5, "mean_absolute_difference_as_percent_of_the_mean_size": 11.9, "mean_absolute_difference_in_changes_between_members_as_percent_of_their_mean_size": 12.7}, "LDA against r²SCAN+rVV10": {"on_each_member's_sign": {"agree": 3, "disagree": 0}, "on_each_pair's_order": {"agree": 3, "disagree": 0}, "mean_difference": -0.537, "mean_absolute_difference_as_percent_of_the_mean_size": 12.8, "mean_absolute_difference_in_changes_between_members_as_percent_of_their_mean_size": 6.9}, "HSE06 against r²SCAN+rVV10": {"on_each_member's_sign": {"agree": 3, "disagree": 0}, "on_each_pair's_order": {"agree": 3, "disagree": 0}, "mean_difference": 1.13, "mean_absolute_difference_as_percent_of_the_mean_size": 27.1, "mean_absolute_difference_in_changes_between_members_as_percent_of_their_mean_size": 3.2}, "dielectric-dependent hybrid against r²SCAN+rVV10": {"on_each_member's_sign": {"agree": 3, "disagree": 0}, "on_each_pair's_order": {"agree": 3, "disagree": 0}, "mean_difference": 1.44, "mean_absolute_difference_as_percent_of_the_mean_size": 34.4, "mean_absolute_difference_in_changes_between_members_as_percent_of_their_mean_size": 26.5}}}]}